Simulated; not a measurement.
{"material": "GaN with Sr on 4.17% of the cation sites and Ge on 4.17% of the cation sites, stress-free", "series": ["GaN with 2 X on cation sites and 2 Ge on cation sites, in a cell of 48 formula units, stress-free: the element X changes", "GaN with 2 Sr on cation sites and 2 X on cation sites, in a cell of 48 formula units, stress-free: the element X changes", "GaN with n Sr on cation sites and n Ge on cation sites, in a cell of 48 formula units, stress-free: the number n changes"], "method": "Plane-wave PAW DFT in our DFT code, with static nuclei, in a neutral periodic cell of 48 formula units, Ga44Sr2Ge2N48. Structures were searched with the learned potential PET-MAD, which also proposed the steps, and relaxed on r²SCAN+rVV10's forces at the k-point (¼, ¼, ¼). Values in r²SCAN, PBEsol and LDA are each relaxed again in that functional, on its own lattice, and HSE06's are single points on the r²SCAN+rVV10 structures. Energies, gaps and charges are taken on four k-points that include Γ, after a search for lower electronic states, which also tries spin in the main method, and in the others if the gap is narrow. A gap is between the last filled and the first empty level there, a defect's included. The smooth cutoff is centred at 570 eV, or 510 eV in HSE06. The cell's size and c/a are free, and it keeps its hexagonal or cubic shape. The cations are in one fixed quasi-random arrangement. Coordinations are Hoppe's effective ones, with their weighted bond lengths. The layered structure is the wurtzite's own cell, relaxed with each column's mean buckling held at zero, so it needn't be a minimum. Rock salt and zinc blende have a quasi-random arrangement of their own. Two cells' levels are lined up by the mean electrostatic potential at their N atoms. There is no vibrational, surface or interface energy.", "known_errors": ["The checks against measurements give mean differences, for r²SCAN+rVV10 unless another method is named. Our marks were set beforehand. A value's is in brackets, and changes between compositions or stresses have to be within 50% of their size, with 80% going the right way.", "The lattice constant a, against AlScN and GaScN films: 0.8% off on 13 values (mark 1%); the changes are 31% off; 9 of 9 go the right way. This met our marks.", "The ratio c/a, against AlScN, AlBN, GaScN and ZnMgO films: 0.9% off on 20 values (mark 1.5%); the changes are 33% off; 12 of 12 go the right way. This met our marks.", "The HSE06 gap, against AlScN, AlBN, AlYN and ZnMgO films: 12% off on 13 values (mark 10%); the changes are 39% off; 7 of 8 go the right way. This missed our marks.", "The dopant's share past which rock salt is lower than wurtzite, against where it first appears in films: 33% off on 4 values (mark 25%). This missed our marks. It's 49% against 35 to 40% in AlScN, 37% against 58% in ZnMgO, and 19% against 30% in AlCrN.", "Other dopants weren't checked, nor the effects of vacancies or strain.", "VASP's r²SCAN+rVV10 differs by 1% on 7 energies (of 339 meV per formula unit on average).", "In undoped crystals, on 33 energies (of 350 meV per formula unit on average), the differences from the RPA are 3% for r²SCAN+rVV10, 5% for r²SCAN, 9% for PBEsol, 6% for LDA and 4% for HSE06.", "A doped cell's stress-free phases are searched twice, the second time harder. So a lower form may remain.", "Another quasi-random arrangement of the dopants changed 36 energies between phases by 5% on average, and 27 meV per formula unit at most."], "energy_over_the_wurtzite_phase_meV_per_formula_unit": {"layered hexagonal (held flat)": {"r²SCAN+rVV10": 479.8, "r²SCAN": 485.8, "PBEsol": 451.8, "LDA": 469.1, "HSE06": 482.6, "methods_agree_on_the_sign": "yes"}, "rock salt": {"r²SCAN+rVV10": 837.5, "r²SCAN": 891.1, "PBEsol": 793.8, "LDA": 811.6, "HSE06": 904.3, "methods_agree_on_the_sign": "yes"}, "zinc blende": {"r²SCAN+rVV10": 32.4, "r²SCAN": 32.6, "PBEsol": 29.0, "LDA": 28.8, "HSE06": 37.0, "methods_agree_on_the_sign": "yes"}}, "lowest_of_these": {"r²SCAN+rVV10": "wurtzite", "r²SCAN": "wurtzite", "PBEsol": "wurtzite", "LDA": "wurtzite", "HSE06": "wurtzite"}, "changes": {"from": "GaN, stress-free", "the layered hexagonal (held flat) phase's energy over the wurtzite phase's, in meV per formula unit": {"r²SCAN+rVV10": -10.4, "r²SCAN": -9.6, "PBEsol": -16.3, "LDA": -17.9, "HSE06": -7.1, "methods_agree_on_the_sign": "yes"}, "the rock salt phase's energy over the wurtzite phase's, in meV per formula unit": {"r²SCAN+rVV10": -53.8, "r²SCAN": -56.0, "PBEsol": -66.7, "LDA": -69.0, "HSE06": -50.8, "methods_agree_on_the_sign": "yes"}, "the zinc blende phase's energy over the wurtzite phase's, in meV per formula unit": {"r²SCAN+rVV10": 18.7, "r²SCAN": 18.6, "PBEsol": 17.4, "LDA": 18.0, "HSE06": 18.1, "methods_agree_on_the_sign": "yes"}, "the wurtzite phase's gap, in eV": {"r²SCAN+rVV10": -0.46, "r²SCAN": -0.45, "PBEsol": -0.44, "LDA": -0.47, "HSE06": -0.4, "methods_agree_on_the_sign": "yes"}, "the wurtzite phase's last filled and first empty levels, in eV": {"HSE06": [0.17, -0.23]}}, "phases": {"wurtzite": {"search": "PET-MAD relaxed 51 starts, of which 51 kept this phase, and r²SCAN+rVV10 refined 2.", "r²SCAN+rVV10": {"a_A": 3.206, "c_A": 5.215, "c_over_a": 1.627, "mean_u": 0.377, "least_and_most_buckling_of_a_column_A": [0.41, 0.72], "volume_per_cation_site_A3": 23.2, "by_element": {"Ga": {"coordination": 4.0, "bond_A": 1.948, "bader_charge_e": 1.66}, "Sr": {"coordination": 4.0, "bond_A": 2.353, "bader_charge_e": 1.44}, "Ge": {"coordination": 4.0, "bond_A": 1.88, "bader_charge_e": 2.06}, "N": {"coordination": 3.8, "bond_A": 1.946, "bader_charge_e": -1.67}}}, "r²SCAN": {"a_A": 3.213, "c_A": 5.226}, "PBEsol": {"a_A": 3.211, "c_A": 5.225}, "LDA": {"a_A": 3.181, "c_A": 5.179}, "gap_eV": {"r²SCAN+rVV10": 1.91, "r²SCAN": 1.91, "PBEsol": 1.45, "LDA": 1.66, "HSE06": 2.86}}, "layered hexagonal (held flat)": {"r²SCAN+rVV10": {"a_A": 3.342, "c_A": 4.707, "c_over_a": 1.409, "mean_u": 0.5, "least_and_most_buckling_of_a_column_A": [0.0, 0.0], "volume_per_cation_site_A3": 22.76, "by_element": {"Ga": {"coordination": 3.6, "bond_A": 1.947, "bader_charge_e": 1.69}, "Sr": {"coordination": 4.6, "bond_A": 2.34, "bader_charge_e": 1.41}, "Ge": {"coordination": 4.5, "bond_A": 1.952, "bader_charge_e": 2.09}, "N": {"coordination": 3.5, "bond_A": 1.948, "bader_charge_e": -1.7}}}, "r²SCAN": {"a_A": 3.341, "c_A": 4.757}, "PBEsol": {"a_A": 3.349, "c_A": 4.716}, "LDA": {"a_A": 3.319, "c_A": 4.667}, "gap_eV": {"r²SCAN+rVV10": 1.64, "r²SCAN": 1.61, "PBEsol": 1.19, "LDA": 1.44, "HSE06": 2.46}, "last_filled_and_first_empty_levels'_shifts_from_the_wurtzite_phase_eV": {"HSE06": [0.29, -0.12]}}, "rock salt": {"search": "PET-MAD relaxed 51 starts, of which 50 kept this phase, and r²SCAN+rVV10 refined 3.", "r²SCAN+rVV10": {"a_A": 4.262, "volume_per_cation_site_A3": 19.36, "by_element": {"Ga": {"coordination": 5.8, "bond_A": 2.11, "bader_charge_e": 1.73}, "Ge": {"coordination": 6.0, "bond_A": 2.049, "bader_charge_e": 2.09}, "Sr": {"coordination": 6.0, "bond_A": 2.373, "bader_charge_e": 1.42}, "N": {"coordination": 5.7, "bond_A": 2.11, "bader_charge_e": -1.74}}}, "r²SCAN": {"a_A": 4.273}, "PBEsol": {"a_A": 4.272}, "LDA": {"a_A": 4.233}, "gap_eV": {"r²SCAN+rVV10": 0.73, "r²SCAN": 0.72, "PBEsol": 0.2, "LDA": 0.22, "HSE06": 1.5}, "last_filled_and_first_empty_levels'_shifts_from_the_wurtzite_phase_eV": {"HSE06": [0.03, -1.34]}}, "zinc blende": {"search": "PET-MAD relaxed 51 starts, of which 51 kept this phase, and r²SCAN+rVV10 refined 2.", "r²SCAN+rVV10": {"a_A": 4.529, "volume_per_cation_site_A3": 23.22, "by_element": {"Ga": {"coordination": 4.0, "bond_A": 1.949, "bader_charge_e": 1.65}, "Ge": {"coordination": 4.0, "bond_A": 1.884, "bader_charge_e": 2.04}, "Sr": {"coordination": 4.0, "bond_A": 2.328, "bader_charge_e": 1.41}, "N": {"coordination": 3.9, "bond_A": 1.947, "bader_charge_e": -1.65}}}, "r²SCAN": {"a_A": 4.539}, "PBEsol": {"a_A": 4.537}, "LDA": {"a_A": 4.495}, "gap_eV": {"r²SCAN+rVV10": 1.28, "r²SCAN": 1.27, "PBEsol": 0.87, "LDA": 1.08, "HSE06": 2.2}, "last_filled_and_first_empty_levels'_shifts_from_the_wurtzite_phase_eV": {"HSE06": [0.48, -0.19]}}}, "r²SCAN+rVV10_structure_of_the_wurtzite_phase": {"cell_A": [[9.617, 0.0, 0.0], [0.0, 11.104, 0.0], [0.0, 0.0, 10.43]], "fractional_positions": {"Ga": "0.9981 0.0015 0.0016; 0.1652 0.2516 0.9981; 0.9996 0.1674 0.2495; 0.1643 0.4160 0.2489; 0.9995 0.9991 0.4990; 0.1659 0.2566 0.4988; 0.9995 0.1677 0.7486; 0.1626 0.4176 0.7476; 0.0001 0.4995 0.9983; 0.1655 0.7478 0.0002; 0.0009 0.6647 0.2515; 0.1628 0.9150 0.2473; 0.9948 0.5006 0.5032; 0.1589 0.7490 0.5007; 0.9989 0.6653 0.7492; 0.1605 0.9149 0.7599; 0.3330 0.9986 0.9972; 0.5028 0.2497 0.0077; 0.3313 0.1712 0.2440; 0.4982 0.4172 0.2480; 0.4992 0.2502 0.4934; 0.3320 0.1598 0.7575; 0.3328 0.5006 0.0063; 0.5018 0.7464 0.9976; 0.3317 0.6669 0.2500; 0.5050 0.9162 0.2464; 0.5055 0.7481 0.4995; 0.3284 0.6719 0.7466; 0.5018 0.9135 0.7582; 0.6688 0.0002 0.9998; 0.8325 0.2492 0.9976; 0.6691 0.1654 0.2505; 0.8369 0.4149 0.2501; 0.6700 0.9970 0.5000; 0.8329 0.2475 0.5005; 0.6651 0.1580 0.7459; 0.8354 0.4173 0.7493; 0.6696 0.5014 0.0050; 0.8337 0.7507 0.9978; 0.8333 0.9195 0.2523; 0.6750 0.5021 0.4976; 0.8362 0.7536 0.4997; 0.6731 0.6697 0.7478; 0.8370 0.9172 0.7499", "Sr": "0.3368 0.0074 0.5054; 0.4990 0.4113 0.7491", "Ge": "0.3265 0.5050 0.4960; 0.6686 0.6682 0.2512", "N": "0.9974 0.0015 0.1876; 0.1622 0.2523 0.1841; 0.0016 0.1681 0.4383; 0.1646 0.4257 0.4373; 0.0012 0.0023 0.6883; 0.1683 0.2501 0.6884; 0.9996 0.1671 0.9366; 0.1685 0.4185 0.9362; 0.9995 0.5002 0.1865; 0.1662 0.7469 0.1871; 0.9954 0.6625 0.4382; 0.1419 0.9023 0.4273; 0.9993 0.4988 0.6895; 0.1614 0.7531 0.6890; 0.9987 0.6658 0.9382; 0.1614 0.9142 0.9478; 0.3340 0.9988 0.1906; 0.5047 0.2498 0.1934; 0.3292 0.2030 0.4201; 0.4967 0.4271 0.4440; 0.3299 0.9916 0.7309; 0.4959 0.2121 0.6712; 0.3345 0.1700 0.9458; 0.5020 0.4184 0.9750; 0.3299 0.5012 0.1945; 0.5058 0.7432 0.1879; 0.3328 0.6659 0.4382; 0.5282 0.9004 0.4255; 0.3041 0.5160 0.6693; 0.5012 0.7478 0.6877; 0.3333 0.6656 0.9366; 0.5040 0.9130 0.9466; 0.6698 0.0008 0.1858; 0.8329 0.2508 0.1862; 0.6678 0.1653 0.4367; 0.8351 0.4124 0.4358; 0.6689 0.9918 0.6889; 0.8306 0.2494 0.6885; 0.6657 0.1662 0.9359; 0.8327 0.4164 0.9390; 0.6706 0.5073 0.1965; 0.8290 0.7485 0.1900; 0.6720 0.6658 0.4307; 0.8349 0.9182 0.4382; 0.6949 0.5150 0.6763; 0.8377 0.7539 0.6869; 0.6689 0.6658 0.9375; 0.8343 0.9163 0.9384"}}, "run_times": ["one phase's search with PET-MAD, and its r²SCAN+rVV10 relaxations in our DFT code, 6 runs (96 atoms): 95 to 332 s each on 8 vCPUs (AMD EPYC 9755, Intel Xeon).", "one route's r²SCAN+rVV10 relaxations and elastic bands in our DFT code, with starts and steps from PET-MAD (96 atoms): 741 s on 8 vCPUs (AMD EPYC 9755).", "r²SCAN+rVV10 single points in our DFT code, with a search for lower electronic states and Bader charges (96 atoms): 683 s on 8 vCPUs (AMD EPYC 9755).", "the phases, bands and saddle relaxed again in r²SCAN, in our DFT code, with steps from PET-MAD (96 atoms): 957 s on 8 vCPUs (AMD EPYC 9755).", "r²SCAN single points in our DFT code, with a search for lower electronic states (96 atoms): 193 s on 8 vCPUs (AMD EPYC 9755).", "the phases, bands and saddle relaxed again in PBEsol, in our DFT code, with steps from PET-MAD (96 atoms): 449 s on 8 vCPUs (AMD EPYC 9755).", "PBEsol single points in our DFT code, with a search for lower electronic states (96 atoms): 188 s on 8 vCPUs (AMD EPYC 9755).", "the phases, bands and saddle relaxed again in LDA, in our DFT code, with steps from PET-MAD (96 atoms): 400 s on 8 vCPUs (AMD EPYC 9755).", "LDA single points in our DFT code, with a search for lower electronic states (96 atoms): 184 s on 8 vCPUs (AMD EPYC 9755).", "HSE06 single points in our DFT code, with a search for lower electronic states (96 atoms): 75 s on one H100."]}